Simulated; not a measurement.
{"formula": "Rb2ZnMnF6", "space_group": "Fm-3m", "property": "magnetocrystalline anisotropy and orbital moments", "method": {"name": "r²SCAN with spin–orbit coupling, in the projected form, by second variation", "program": "dft", "known_error": "On insulators with first-row d³ or high-spin d⁵ ions in our tests, it missed the measured anisotropy by up to 0.35 meV per magnetic atom. On eight of those in the DFT code, second variation missed by up to 0.13 meV, which was half of that crystal's measured value, and gave the wrong sign for one with a tiny anisotropy. r²SCAN has no unique form for spins that can tilt. On 60 random magnets with small cells, in the DFT code but with older PAW data and coarser k-meshes, the spin–orbit part in its multicollinear form, which we trust less, differed from the projected form's by a median of 21%, and had the other sign for 6. In the projected form, second variation came within 10% of self-consistent runs for 56 of the 58 of those that had both."}, "notes": ["The anisotropy is for 0 K, and includes the dipolar energy.", "The remaining notes are on the crystal's structure and ground state.", "In our tests on five chlorides and bromides, the gap in r²SCAN with a U was up to 1.5 eV too narrow. We have tested no fluoride, whose gap may be several eV too narrow.", "r²SCAN+U can choose the wrong magnetic order, or give one to a crystal that really has none."], "caution": "Some of these results are doubtful; see the notes after them.", "values": {"anisotropy_constant_MJ_per_m3": -0.035, "anisotropy_energy_meV_per_magnetic_atom": -0.031, "easy_plane_at_right_angles_to": "c", "direction_is_clear_of_the_known_error": false}, "structure": {"cell": {"a": 8.345}, "sites": [["Rb", "8c", 0.25, 0.25, 0.25], ["Zn", "4a", 0, 0, 0], ["Mn", "4b", 0.5, 0.5, 0.5], ["F", "24e", 0.2453, 0, 0]], "relaxed_in": "r²SCAN+U (U = 1.7 eV on Mn)", "starting_structure": "a calculated one from the Alexandria database"}, "ground_state": {"method": "r²SCAN+U", "program": "dft", "energy_above_hull_meV_per_atom": 0, "magnetic_order": "antiferromagnetic"}, "notes_on_the_results": {"notes": ["In the calculated order, spins are opposed in 2/3 of the Mn–Mn pairs at 5.90 Å and in none at 8.34 Å. The real crystal's pattern can be another.", "Spin–orbit coupling is added to the collinear state by second variation. In r²SCAN the spin moments within atomic spheres are Mn ±4.25, F ±0.03 μB. This calculation leaves out the U, so its moments and gap differ from the ground state's. Without spin–orbit coupling, and on a rough k-mesh, the gap is about 3.1 eV.", "The spins come out lying in the plane at right angles to c. Along c they cost 0.0313 meV per magnetic atom more, so K = −0.0345 MJ/m³. K is less than semilocal functionals usually miss by in an insulator, so which direction is easier isn't settled. The order has less symmetry than the crystal, and this is for the domain whose spins are reversed by the shortest step along [011] and kept by that along [110].", "In meV per magnetic atom, the energy along a less that along c is made of −0.0009 from spin–orbit coupling in second variation and −0.0304 from the dipolar fields between the atoms (without a sample's shape). Half the change in each element's spin–orbit energy is Rb −0.0001, Zn −0.0001, Mn −0.0009, F +0.0001. That splits what two elements cause together equally between them, and would add up to the first part if second order were exact.", "Orbital moments projected on orthogonalised (Löwdin) atomic orbitals are all under 0.002 μB.", "The dipolar part is summed over the spin density of the run without spin–orbit coupling. It leaves out each atom's field on itself, taking an atom to be all the points that lie nearest to it.", "In its projected form, r²SCAN sees the spin density only along the direction that is being tested, so a tilt of the spins away from that direction has no exchange field.", "The finest k-mesh has 256 points, with a smearing of 0.05 eV. The directions are compared by their free energies at that smearing. The PAW data and the cutoff, of 627 eV, are the defaults of the DFT code."]}, "run_times": {"this_property": ["r²SCAN single point (20 atoms, 32 k-points, spin-polarised): 22 s on 4 vCPUs (Intel Xeon).", "NumPy and SciPy, dipolar sum over the spin density: 19 s on 4 vCPUs (Intel Xeon).", "r²SCAN single point with force-theorem magnetic anisotropy, continued from the converged state, 2 runs (20 atoms, 32 k-points, spin-polarised): 99 s and 3.5 min (256-point k-mesh for the non-self-consistent bands) on 4 vCPUs (Intel Xeon).", "Together these used 24 vCPU-minutes."]}}